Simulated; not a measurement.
{"title": "Os dissolved in Nb₄N₃", "series": ["Guests in Nb₄N₃, between the sites", "Guests in Nb₄N₃, on the N site", "Guests in Nb₄N₃, on the Nb site", "Os in conducting nitrides, between the sites", "Os in conducting nitrides, on a metal's site", "Os in conducting nitrides, on a non-metal's site"], "method": "Plane-wave PAW DFT in our DFT code, in a neutral periodic cell of the ideal crystal, of fixed size, at 0 K, with no zero-point energy or spin–orbit coupling. The learned potential PET-OMat-S 1.0 proposed starting structures, and gives none of the values. r²SCAN relaxed them with quicker settings: a 2×2×2 k-mesh, a smearing of 0.2 eV, coarser grids, larger cores for a host's late metals, and plane waves that fade out around 390 eV. r²SCAN's energies are single points at those structures, on a 6×6×6 mesh (interpolated from a coarser one) with that cutoff at 570 eV and a search for lower electronic and magnetic states, and are extrapolated from a smearing of 0.1 eV to none. PBEsol, RPBE and optB86b-vdW gave single points on the coarse mesh, with spin only where r²SCAN has moments and with those structures stretched to each one's own lattice, and take r²SCAN's correction for the mesh.", "definitions": "A solution energy is that of putting one guest atom in the crystal, and is positive where that costs energy. The guest comes from hexagonal close-packed Os. A removed host atom goes to a reservoir at either of two limits. Each is where the host meets that pure element (body-centred cubic Nb; N₂ gas) or, if that comes first, where the other element's vacancies cost nothing. Each method has its own limits, which are named as in r²SCAN. These are outer bounds, which ignore antisites, the host's other compounds and any that the guest would form. A relaxation volume is by how much the defect would swell the crystal at a fixed shape (which the bulk modulus also assumes), from the cell's pressure. The strain energy is roughly what that swelling would take off the solution energy, and hasn't been taken off. A route's highest saddle includes the making of any vacancy, and so is its activation energy in equilibrium, along its easiest direction. Routes and sites that aren't listed aren't compared, and may be lower.", "known_errors": "These solution energies haven't been checked against measurements. Interstitials' barriers in compounds haven't been checked against measurements. In compounds, activation energies were on average 51% off the measured ones, and 9 of 10 were too high. That misses our mark for the values. In tests, a final mesh 1.6 times as dense moved 9 solution energies by 0.03 eV on average (0.9% of their size, and 0.06 eV at most). Cells of twice the size moved 15 solution energies by 0.05 eV on average (1.4% of their size, and 0.19 eV at most). VASP in our DFT code's place moved 9 solution energies by 0.01 eV on average (0.3% of their size, and 0.03 eV at most).", "host": {"name": "Nb₄N₃", "structure": "Nb₄N₃ type, which is rock salt with ordered vacancies on a quarter of the nitrogen sites", "space_group": "I4/mmm (139)", "r²SCAN lattice constants, Å": [4.396, 4.396, 8.615], "r²SCAN bulk modulus, GPa": 299, "supercell": "112 sites, at least 12.31 Å from their images", "formation energy, eV per atom": {"r²SCAN": -1.13, "PBEsol": -1.17, "RPBE": -0.84, "optB86b-vdW": -1.16}, "r²SCAN mean Bader charges, e": {"Nb": 1.36, "N": -1.82}, "r²SCAN chemical potentials, in eV from the pure elements'": {"Nb-rich (where N vacancies cost nothing)": {"Nb": -0.1, "N": -2.51}, "N-rich (where Nb vacancies cost nothing)": {"Nb": -1.73, "N": -0.34}}}, "sites": {"on the Nb site": {"solution energy, eV": {"against pure Nb": {"r²SCAN": 3.07, "PBEsol": 2.93, "RPBE": 2.89, "optB86b-vdW": 2.92}, "Nb-rich (where N vacancies cost nothing)": {"r²SCAN": 2.97, "PBEsol": 2.91, "RPBE": 2.81, "optB86b-vdW": 2.9}, "N-rich (where Nb vacancies cost nothing)": {"r²SCAN": 1.34, "PBEsol": 0.87, "RPBE": 1.44, "optB86b-vdW": 0.89}}, "agreement": "r²SCAN, PBEsol, RPBE and optB86b-vdW put its value against pure Nb from 2.89 to 3.07 eV, a spread of 6% of r²SCAN's value.", "in r²SCAN": {"guest's nearest atoms' distances, Å": {"N": [2.11, 2.12, 2.16, 2.16]}, "guest's Bader charge, e": 0.22, "guest's Bader volume, Å³": 16.7, "guest's moment, μB": 0.0, "relaxation volume, Å³": -2.8, "those distances in the perfect crystal, Å": {"N": [2.15, 2.15, 2.2, 2.2]}, "guest's distance from the site, Å": 0.08, "largest move of a host atom, Å": 0.12, "strain energy of the fixed cell, eV": 0.01, "atoms around the guest (x y z from it, Å)": "N 0.00 0.00 -2.11; N 0.00 0.00 2.12; N -2.15 0.00 -0.12; N 2.15 0.00 -0.12; Nb 0.00 -2.19 1.99; Nb 0.00 2.20 1.99; Nb -2.19 0.00 2.10; Nb 2.20 0.00 2.10; Nb 0.00 -2.17 -2.18; Nb 0.00 2.17 -2.18; Nb -2.18 -2.17 -0.07; Nb 2.18 -2.17 -0.07; Nb -2.18 2.17 -0.07; Nb 2.18 2.17 -0.07; Nb -2.20 0.00 -2.38; Nb 2.20 0.00 -2.38", "each Wyckoff site's energy over the lowest, with the quicker settings, eV": [["4c", 0.0], ["4e", 0.87]]}}, "on the N site": {"solution energy, eV": {"against pure N": {"r²SCAN": 8.29, "PBEsol": 8.47, "RPBE": 7.33, "optB86b-vdW": 8.25}, "Nb-rich (where N vacancies cost nothing)": {"r²SCAN": 5.78, "PBEsol": 5.75, "RPBE": 5.48, "optB86b-vdW": 5.57}, "N-rich (where Nb vacancies cost nothing)": {"r²SCAN": 7.95, "PBEsol": 8.47, "RPBE": 7.31, "optB86b-vdW": 8.25}}, "agreement": "r²SCAN, PBEsol, RPBE and optB86b-vdW put its value against pure N from 7.33 to 8.47 eV, a spread of 14% of r²SCAN's value.", "in r²SCAN": {"guest's nearest atoms' distances, Å": {"Nb": [2.4, 2.4, 2.4, 2.4, 2.4, 2.4]}, "guest's Bader charge, e": -1.7, "guest's Bader volume, Å³": 19.4, "guest's moment, μB": 0.0, "relaxation volume, Å³": 18.7, "those distances in the perfect crystal, Å": {"Nb": [2.15, 2.15, 2.2, 2.2, 2.2, 2.2]}, "guest's distance from the site, Å": 0.0, "largest move of a host atom, Å": 0.25, "strain energy of the fixed cell, eV": 0.25, "atoms around the guest (x y z from it, Å)": "Nb -2.40 -0.01 -0.04; Nb 0.00 2.40 0.04; Nb 2.40 0.00 -0.04; Nb 0.01 -2.40 0.04; Nb 0.00 0.00 2.40; Nb 0.00 0.00 -2.40; N -2.24 0.00 2.20; N 0.00 2.24 -2.20; N 2.24 0.00 2.20; N 0.00 -2.24 -2.20; N -2.23 2.22 0.00; N 2.23 2.23 0.00; N -2.23 -2.23 0.00; N 2.23 -2.23 0.00", "each Wyckoff site's energy over the lowest, with the quicker settings, eV": [["2a", 0.26], ["4d", 0.0]]}}, "added, as an interstitial": {"solution energy, eV": {"r²SCAN": 6.29, "PBEsol": 6.36, "RPBE": 6.07, "optB86b-vdW": 6.1}, "agreement": "r²SCAN, PBEsol, RPBE and optB86b-vdW put it from 6.07 to 6.36 eV, a spread of 5% of r²SCAN's value.", "in r²SCAN": {"form": "The guest lies off the sites, 2.08 Å from the nearest.", "guest's nearest atoms' distances, Å": {"Nb": [2.32, 2.32, 2.45, 2.45, 2.45, 2.45]}, "guest's Bader charge, e": -1.33, "guest's Bader volume, Å³": 17.9, "guest's moment, μB": 0.0, "relaxation volume, Å³": 18.1, "atoms around the guest (x y z from it, Å)": "Nb 0.00 0.00 -2.32; Nb 0.00 0.00 2.32; Nb 0.00 -2.45 0.00; Nb 0.00 2.45 0.00; Nb -2.45 0.00 0.00; Nb 2.45 0.00 0.00; N -2.24 0.00 2.18; N 0.00 -2.24 2.18; N 2.24 0.00 2.18; N 0.00 2.24 2.18; N 0.00 2.23 -2.18; N 2.24 0.00 -2.18; N -2.24 0.00 -2.18; N 0.00 -2.24 -2.18; N -2.23 2.23 0.00; N -2.23 -2.23 0.00; N 2.23 2.23 0.00; N 2.23 -2.23 0.00", "strain energy of the fixed cell, eV": 0.23}}}, "compared": {"Nb-rich (where N vacancies cost nothing)": {"lowest of these sites": {"r²SCAN": "Nb site", "PBEsol": "Nb site", "RPBE": "Nb site", "optB86b-vdW": "Nb site"}, "each route's highest saddle over the guest on its lowest site, eV": {"as an interstitial": {"r²SCAN": 6.3, "PBEsol": 6.36, "RPBE": 5.87, "optB86b-vdW": 6.09}, "by Nb vacancies": {"r²SCAN": 4.68, "PBEsol": 5.28, "RPBE": 4.27, "optB86b-vdW": 5.02}}, "lowest of these routes": {"r²SCAN": "by Nb vacancies", "PBEsol": "by Nb vacancies", "RPBE": "by Nb vacancies", "optB86b-vdW": "by Nb vacancies"}}, "N-rich (where Nb vacancies cost nothing)": {"lowest of these sites": {"r²SCAN": "Nb site", "PBEsol": "Nb site", "RPBE": "Nb site", "optB86b-vdW": "Nb site"}, "each route's highest saddle over the guest on its lowest site, or in a pair with a vacancy where that lies lower, eV": {"as an interstitial": {"r²SCAN": 8.17, "PBEsol": 8.47, "RPBE": 7.46, "optB86b-vdW": 8.29}, "by Nb vacancies": {"r²SCAN": 3.3, "PBEsol": 3.31, "RPBE": 3.12, "optB86b-vdW": 3.19}}, "such a pair's depth under the lowest site, with its vacancy paid for and with no clusters, eV": {"on Nb sites": {"r²SCAN": 0.24, "PBEsol": 0.07, "RPBE": 0.22, "optB86b-vdW": 0.18}}, "lowest of these routes": {"r²SCAN": "by Nb vacancies", "PBEsol": "by Nb vacancies", "RPBE": "by Nb vacancies", "optB86b-vdW": "by Nb vacancies"}}}, "run_times": ["r²SCAN relaxation of the perfect supercell, in our DFT code (112 atoms): 61 s on 16 vCPUs (AMD EPYC).", "r²SCAN single points at the full cutoff, on the fine mesh with a search for lower electronic states, and on the coarse mesh, in our DFT code, 8 runs (112 to 113 atoms): 44 to 64 s each on one H100.", "single points in PBEsol, RPBE, optB86b-vdW, in our DFT code, 4 runs (112 to 113 atoms): 11 to 30 s each on one H100.", "relaxations of a reference crystal or molecule in each functional, in our DFT code, 8 runs (1 to 7 atoms): 7 to 184 s each on 8 vCPUs (AMD EPYC, AMD EPYC 9755).", "a search for single sites' forms with the learned potential PET-OMat-S 1.0, which only proposes structures, 2 runs (112 atoms): 100 to 129 s each on 4 vCPUs (Intel Xeon).", "r²SCAN relaxations of one site, in our DFT code, 2 runs (112 atoms): 610 to 656 s each on 8 vCPUs (AMD EPYC 9755).", "a search for forms and paths with the learned potential PET-OMat-S 1.0, which only proposes structures, 2 runs (113 atoms): 2,207 to 3,000 s each on 8 vCPUs (AMD EPYC).", "a stretch of the search for the lowest path, which is many r²SCAN relaxations and elastic bands, in our DFT code, 3 runs (113 atoms): 433 to 925 s each on one H100.", "a search for forms and paths with the learned potential PET-MAD-S 1.6, which only proposes structures (113 atoms): 5,500 s on 8 vCPUs (AMD EPYC)."]}